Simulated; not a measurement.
{"formula": "KZn4P3", "space_group": "R-3m", "property": "point defect", "of": {"defect": "C on P's site", "site": ["P", "3b", 0, 0, 0.5]}, "method": {"name": "r²SCAN supercell at one k-point, searched from several starting structures in PBEsol, corrected for its size, and set against HSE06's band edges", "program": "VASP 6.6.1, with our DFT code for the band edges and the permittivity, and pydefect 0.10.1 for the correction", "known_error": "Twenty-four acceptors' levels were 0.26 eV from measured ones on average, and mostly too deep; formation energies were 0.5 eV off for Schottky and Frenkel pairs, nearly all in halides, and a like calculation of neutral oxygen vacancies was 0.8 eV off."}, "notes": ["Charges from +1 to −1 were calculated, in a supercell of 56 atoms whose images lie 10.6 Å apart. There, at one mean-value k-point, away from Γ, VASP relaxed nine defect structures with PBEsol, and then, with r²SCAN, the best at each charge that the defect held. A relaxation stops, often at its first step in the second functional, once it is predicted to gain under 4 meV more in the first or 8 meV in the second, and that gain is counted. One that runs out of steps may have up to 50 meV left. The size correction (after Kumagai and Oba) uses a static permittivity of 18 to 29 by axis. Of two sites it is on the one that is lowest at a charge of −1, by 0.39 eV in PBEsol. Its other charges were started only there, and on another site its levels may differ.", "Only the nearest neighbours are listed, so longer bonds may be left out."], "caution": "The crystal's structure or ground state is in some doubt; see the notes after the results.", "values": {"host_band_gap_eV": 1.2, "stable_charges": [0, -1], "transition_levels": [{"charges": "0/-1", "above_valence_band_eV": 0.01, "below_conduction_band_eV": 1.19, "kind": "shallow acceptor"}], "formation_energy_with_fermi_level_at_valence_band_top_eV": {"0": 2.6, "-1": 2.61}, "formation_energy_with_fermi_level_in_mid_gap_eV": 2.01, "growth_for_these_energies": {"favours_the_defect": "most", "chemical_potentials_from_elements_at_0_K_eV": {"C": 0.0, "P": -0.7}, "in_equilibrium_with": ["elemental C", "solid KZn₁₃ from the Materials Project", "solid KZnP from the Materials Project"]}}, "structure": {"cell": {"a": 4.015, "c": 34.23}, "sites": [["K", "3a", 0, 0, 0], ["Zn", "6c", 0, 0, 0.1964], ["Zn", "6c", 0, 0, 0.4134], ["P", "3b", 0, 0, 0.5], ["P", "6c", 0, 0, 0.265]], "relaxed_in": "r²SCAN", "starting_structure": "a measured one from the Crystallography Open Database"}, "ground_state": {"method": "r²SCAN", "program": "our DFT code", "energy_above_hull_meV_per_atom": 0, "magnetic_order": "none"}, "notes_on_the_results": {"notes": ["Aligned by the mean electrostatic potential, HSE06's valence-band top lies 0.28 eV below r²SCAN's, and its conduction-band bottom 0.18 eV above r²SCAN's, whose gap is 0.73 eV with the supercell's settings. Unless it is said below, a deep level stays put while those edges move, so its depth changes by that edge's shift.", "The level (0/−1) is shallow: no deeper state of its hole was found by a search that began in PBEsol, and a hydrogen-like model with a calculated band mass of 0.47 free-electron masses binds it by roughly 0.011 eV.", "At a charge of −1, it has 6 Zn at 2.14 to 2.18 Å, where P had 8 Zn at 2.53 to 2.96 Å (of which 2 Zn are now 3.22 Å away).", "The remaining notes are on the crystal's structure and ground state.", "Learned potentials relaxed some other structures of this formula and put them higher, and DFT didn't calculate them, so one may still be lower.", "At its size, the gap in r²SCAN is typically 20 to 40% too narrow, by our tests, and can be under half the real one."]}, "run_times": {"this_property": ["Our DFT code, r²SCAN single point (8 atoms, 100 k-points): 7 s on 4 vCPUs (Intel Xeon).", "Our DFT code, HSE06 single point with band energies (8 atoms, 98 k-points, bands at 1 k-point): 18 s on 16 vCPUs (AMD EPYC).", "Our DFT code, r²SCAN single point with band energies (8 atoms, 98 k-points, bands at 4 k-points): 7 s on 4 vCPUs (Intel Xeon).", "Our DFT code, r²SCAN DFPT Γ-point phonons, permittivity and Born charges with their ground state (8 atoms, 169 k-points, 512-point k-mesh for the density and further k-points of its own for the field's response): 2.1 min on 16 vCPUs (Intel Xeon).", "pydefect, finite-size charge corrections, 8 runs: 2 to 3 s each on 4 vCPUs (AMD EPYC), summing to 18 s.", "Its runs, timed or not, include those on the perfect crystal, and any on an element, but not those behind its hull of competing phases."]}}